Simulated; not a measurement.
{"formula": "CaGa4O7", "space_group": "C2/c", "property": "band gap under pressure", "method": {"name": "r²SCAN, from cells of slightly less and more volume with the shape and atoms relaxed, at 0 K", "program": "dft", "known_error": "In our tests of r²SCAN on nine mostly stiff crystals without moments, the gap's dE/d ln V was on average 1.0 eV from the measured one and its dE/dP 7 meV per GPa, though a soft crystal's error per GPa can be many times that."}, "notes": ["The remaining notes are on the crystal's structure and ground state.", "The gap in r²SCAN is typically 20 to 30% too narrow, by our tests."], "values": {"gap_slope_with_pressure_meV_per_GPa": 38.2, "gap_slope_with_log_volume_eV": -4.33, "least_direct_gap_slope_with_log_volume_eV": -4.33, "hydrostatic_bulk_modulus_GPa": 113}, "structure": {"cell": {"a": 13.112, "b": 9.119, "c": 5.617, "beta": 104.76}, "sites": [["Ca", "4e", 0, 0.2067, 0.25], ["Ga", "8f", 0.121, 0.4365, 0.7447], ["Ga", "8f", 0.16, 0.0853, 0.8135], ["O", "4e", 0, 0.4641, 0.25], ["O", "8f", 0.1136, 0.2499, 0.6355], ["O", "8f", 0.1141, 0.0659, 0.0936], ["O", "8f", 0.1929, 0.4384, 0.08]], "relaxed_in": "r²SCAN", "starting_structure": "a measured one from the Crystallography Open Database"}, "ground_state": {"method": "r²SCAN", "program": "dft", "energy_above_hull_meV_per_atom": 0, "band_gap_eV": 3.33, "magnetic_order": "none"}, "notes_on_the_results": {"notes": ["With 2% less and more volume (steps of 0.02 in ln V), and the shape and atoms relaxed, the pressure changes by +2.35 and −2.18 GPa, which is a bulk modulus of 113 GPa. Each 1% of volume changes a by 0.43%, b by 0.30% and c by 0.30%, and the angles too.", "The r²SCAN gap changes by +83 meV when squeezed and by −90 meV when stretched, so dE/d ln V is −4.33 eV and dE/dP is 38.2 meV per GPa.", "The gap stays direct, so the least direct gap has nearly the same slope."]}, "run_times": {"this_property": ["r²SCAN relaxation in a fixed cell, 7 runs (24 atoms, 135 k-points): from 19 s (2 steps) to 46 s (6 steps) on 16 vCPUs (AMD EPYC), summing to 4.0 min.", "r²SCAN single point with band energies, 3 runs (24 atoms, 32 k-points): from 6 s (bands at 47 k-points) to 6 s (bands at 33 k-points) on 16 vCPUs (AMD EPYC), summing to 18 s.", "Together these used 70 vCPU-minutes."]}}